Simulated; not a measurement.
{"formula": "Ca2Sc2Bi2P", "space_group": "I4/mmm", "property": "relaxed structure and formation energy", "method": {"name": "r²SCAN+rVV10", "program": "dft"}, "notes": ["A learned potential took the relaxation's first steps, and DFT finished it. No distortion of lower symmetry was looked for, except any that an order of spins or orbitals brings, so the crystal may be unstable against one.", "The values with spin–orbit coupling rest on a further run, with no atom moved. All the others leave it out. In our tests on four compounds of Pb, formation energies lay 0.12 eV per atom below measured enthalpies on average without the coupling, and 0.03 below with it.", "The hull is built from a list of measured and predicted phases of these elements, in the same method. Most of those were relaxed by a learned potential and then loosely by DFT, which in a few left the potential's cell as it was.", "In our tests the cohesive energies of 22 transition metals missed by 0.4 eV per atom on average, and a compound carries its elements' errors in proportion.", "Without spin–orbit coupling, which lowers free atoms of Tl, Pb, Bi and Po, the cohesive energy is too high.", "The states at the Fermi level are averaged over about 0.1 eV.", "Our list of phases has no other structure of this formula, so none was compared."], "structure": {"cell": {"a": 4.9, "c": 16.277}, "sites": [["Ca", "4e", 0, 0, 0.1712], ["Sc", "4c", 0, 0.5, 0], ["Bi", "4e", 0, 0, 0.3687], ["P", "2a", 0, 0, 0]], "relaxed_in": "r²SCAN+rVV10", "before_relaxation": {"source": "a calculated one from the Alexandria database", "space_group": "I4/mmm", "cell": {"a": 4.938, "c": 16.395}, "sites": [["Ca", "4e", 0, 0, 0.1707], ["Sc", "4c", 0, 0.5, 0], ["Bi", "4e", 0, 0, 0.3689], ["P", "2a", 0, 0, 0]]}}, "values": {"formation_energy_eV_per_atom": -1.125, "energy_above_hull_meV_per_atom": 58, "cohesive_energy_eV_per_atom": 4.2, "band_gap_eV": 0.0, "states_at_fermi_level_per_eV_per_atom": 0.6, "unenhanced_sommerfeld_coefficient_mJ_per_K2_per_mol_of_atoms": 1.42, "density_g_per_cm3": 5.26, "volume_Å3_per_atom": 27.91, "magnetic_order": "none", "formation_energy_with_spin_orbit_eV_per_atom": -1.104, "band_gap_with_spin_orbit_eV": 0.0, "states_at_fermi_level_with_spin_orbit_per_eV_per_atom": 0.61, "dimensions_of_bonding": 3, "is_polar": false, "nearest_neighbours_Å": {"Sc–P": 2.45, "Ca–P": 2.79, "Ca–Bi": 3.21}, "neighbours": {"Ca": "1 P at 2.79 Å and 5 Bi (1 at 3.21 and 4 at 3.53 Å)", "Sc": "2 P at 2.45 Å (180° apart), 4 Bi at 3.25 Å and 4 Sc at 3.46 Å", "Bi": "5 Ca (1 at 3.21 and 4 at 3.53 Å) and 4 Sc at 3.25 Å", "P": "4 Sc at 2.45 Å and 2 Ca at 2.79 Å [PSc₄Ca₂ octahedron]"}, "shortest_distances_of_other_pairs_Å": {"Ca–Sc": 3.71}, "lowest_mixture_of_other_formulas": [{"formula": "Sc7BiP5", "space_group": "Cmcm", "share_of_atoms": 0.371, "formation_energy_eV_per_atom": -1.496, "structure_is_by_analogy": true}, {"formula": "Ca2Sc3Bi4", "space_group": "P2_1/c", "share_of_atoms": 0.257, "formation_energy_eV_per_atom": -0.92, "structure_is_by_analogy": true}, {"formula": "Ca5Bi3", "space_group": "Pnma", "share_of_atoms": 0.229, "formation_energy_eV_per_atom": -1.048, "structure_is_from": "the Materials Project"}, {"formula": "Ca3Bi2", "space_group": "Pnma", "share_of_atoms": 0.143, "formation_energy_eV_per_atom": -1.056, "structure_is_from": "our own calculations"}], "energy_above_that_mixture_meV_per_atom": 58}, "notes_on_the_results": {"notes": ["The formation energy is relative to fcc Ca, hcp Sc (ferromagnetic in r²SCAN+rVV10, unlike the real metal; the moments lower that metal by about 40 meV per Sc atom), rhombohedral Bi and black P (measured enthalpies usually start from red P or else from white P, which lies higher).", "No lower state came from starting with parallel or opposed spins."], "on_the_method": {"known_error": "On compounds with a large volume per atom in our tests, it missed measured formation enthalpies by 0.06 eV per atom and volumes by 1.7% on average. Its competing phases and elements may have used any of our builds. Put on one zero, their energies agreed within 0.13 meV per atom in nine of ten, but about one magnetic run in fifty ended in another state."}}, "run_times": {"relaxation_and_ground_state": ["The learned potential PET-MAD, first guess at the structure, which DFT may not use (7 atoms): 16 s on 4 vCPUs (AMD EPYC).", "r²SCAN+rVV10 single point, 8 runs (7 atoms): from 6 s (147 k-points, light settings) to 13 s (147 k-points, spin-polarised, light settings) on 4 vCPUs (AMD EPYC), summing to 78 s.", "r²SCAN+rVV10 single point, 3 runs (14 atoms, spin-polarised, light settings): from 8 s (100 k-points) to 12 s (128 k-points) on 16 vCPUs (AMD EPYC), summing to 28 s.", "r²SCAN+rVV10 relaxation (7 atoms, 243 k-points, 5 steps): 8 s on 16 vCPUs (AMD EPYC).", "r²SCAN+rVV10 single point with band energies (7 atoms, 243 k-points, bands at 127 k-points): 8 s on 16 vCPUs (AMD EPYC).", "r²SCAN+rVV10 single point with density of states (7 atoms, 147 k-points, 1,176-point k-mesh for the density of states): 10 s on 16 vCPUs (AMD EPYC).", "r²SCAN+rVV10+SOC single point with density of states (7 atoms, 147 k-points, 1,176-point k-mesh for the density of states): 21 s on 16 vCPUs (AMD EPYC).", "Together these used 26 vCPU-minutes."]}}